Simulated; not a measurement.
{"material": "amorphous Zr₂Al₂O₇", "defect": "interstitial Cu", "method": "These results are calculated by density functional theory, in the hybrid HSE06 unless a key names another functional. The film is modelled by 6 periodic cells, with no surface, which were chosen from 8 for a low energy and a wide gap. First the learned potential PET-MAD-S 1.6 quenched them from the melt at about 60 K/ps, with springs to keep hot anions from pairing. r²SCAN then aged each by keeping whichever of over 100 local disturbances lowered it, and r²SCAN+rVV10 relaxed it to zero stress. Plain r²SCAN then relaxed its atoms once more. Each site is a random hollow of a cell. The film only relaxes about the defect, and isn't melted or annealed with it, so an impurity that was there during growth may be bonded otherwise. The search can move the defect by a bond or more, and to another place at each charge. Our plane-wave PAW DFT code relaxed each charge at fixed volume and spin, first in r²SCAN (500 eV) from distorted starts and from the neighbouring charges' structures, and then in HSE06 (450 eV) from the best of those, and at some sites also from the bond that two holes make in the cell with nothing added, at Γ. Spin–orbit coupling and zero-point motion are left out. Charged cells have Kumagai and Oba's correction, and vertical levels that of Gake et al., both in our own code, with the film's dielectric constants from perturbation theory in r²SCAN, at Γ in one to three of its cells. A carrier that is trapped away from the defect gets a point charge of its own, even in a neutral cell. Where such a neutral has one pair and no spin, the defect's point charge is shifted by the dipole of the ions' moves. With a distant carrier the correction is rough, and can be off by more than the error stated below.", "known_error": "In our tests, mostly on vacancies, H and main-group guests in oxides and nitrides, a site's thermodynamic level in HSE06 moved by 0.05 eV in VASP at the same structures (root mean square), by 0.2 in a cell four times as large, and by 0.2 with 60% more starts, which moved a mean of six sites by 0.1. Most hardly moved, and a few by 1 eV or more. Those starts moved HSE06's vertical levels by 0.4 eV, and formation energies in both HSE06 and r²SCAN by 0.2, apart from two sites in Si₃N₄. Where we compared them, HSE06's gaps of such cells lay from about 1.5 eV under measured ones (SiO₂ and AlN) to about 1 over (Nb₂O₅), so whether a level near an edge is in a real film's gap isn't settled.", "check_against_measurements": "In HSE06, eleven vertical levels in amorphous oxides were 0.9 eV from measured absorption, photoemission and detrapping energies (root mean square), which misses our bar of 0.6, though an absorption also has the attraction that these leave out. The error in a change was 1.2 eV, against 2.1 for predicting none. HSE06's thermodynamic levels in two silicate glasses failed against redox potentials in melts: under 80% of pairs were in order, and changes were worse than predicting none. A melt compensates each charge and these cells don't, and the errors follow the defect's charge, by about 1 eV for each unit.", "definitions": "A level is the Fermi level at which two relaxed charges are equal in energy, whatever barrier lies between them. A vertical level keeps the atoms of its first charge, and has no attraction between electron and hole. Each method's edges are its own highest filled and lowest empty levels of the same cell with nothing added. They can be tail states, and they and the film's own traps can lie on the miscoordinated atoms that a fast quench leaves. U is the level at which a charge gains an electron less that at which it loses one. It is given only at sites where every carrier is on or beside the defect, and the spin on the Cu changes in both steps with no bond between anions made or broken, so its mean needn't be the difference of the mean levels. A carrier counts as spread if under about half of it lies in a sphere of 15 atoms' volume. So small a cell can't hold a shallow, hydrogen-like state. A state with no unpaired electron is spin-restricted. Some vertical levels' final states were also tried with two unpaired electrons, of parallel or opposed spins, and the lowest that is on or beside the defect counts. Each method has its own state of each charge, which is the lowest that it found before any correction, except that one with a spread carrier has to be 0.7 eV lower to count, and one with a carrier trapped elsewhere 0.5 eV. Charges that weren't tried can be lower, as the film itself can trap further carriers. A bond is any contact within 0.45 Å of the covalent radii's sum that no third atom bridges at over 80°. But two cations, or two anions, that have two N or O neighbours in common count as bonded only if they share a filled orbital near the gap. Formation energies have the Fermi level at the method's own valence edge, and exchange atoms with fcc Cu. They leave out what the glass itself gained, where undoing the defect shows a gain. If the Cu held all the change, its formal valence would be the charge. An atom's spin or share is that in its Voronoi cell. Where a state lists contacts between the film's cations, two that have an N or O neighbour in common appear only if they share a filled orbital near the gap. A real bond can be missing from that list.", "charges_tried": ["+3", "+2", "+1", "0", "−1"], "site": "1 of 6", "place_angstrom": [6.19, 8.73, 9.82], "the_host_cells_atoms_by_number_of_bonds_in_r2scan": {"Al": {"4": 6, "5": 12, "6": 2}, "O": {"3": 49, "4": 20, "5": 1}, "Zr": {"5": 1, "6": 5, "7": 11, "8": 3}}, "structure_before_relaxing_made_from_the_r2scan_host": {"lattice_angstrom": [[10.687, 0.014, -0.02], [0.013, 10.925, -0.003], [-0.019, -0.003, 10.468]], "positions_angstrom": {"Al1": [6.76, 8.61, 7.38], "Al2": [6.93, 5.65, 7.02], "Al3": [1.57, 10.05, 5.78], "Al4": [-0.47, 3.11, 3.59], "Al5": [4.49, 10.68, 9.73], "Al6": [6.2, 10.56, 2.06], "Al7": [4.22, 9.47, 6.69], "Al8": [9.28, 9.75, 7.52], "Al9": [1.66, 5.19, 5.63], "Al10": [7.29, 9.53, 4.71], "Al11": [7.59, 9.87, 10.31], "Al12": [4.49, 6.7, 8.56], "Al13": [7.41, 6.09, 4.16], "Al14": [9.52, 4.32, 1.08], "Al15": [3.92, 2.64, 0.07], "Al16": [1.07, 5.98, 2.55], "Al17": [9.47, 0.79, 5.26], "Al18": [6.32, 3.26, 4.87], "Al19": [4.49, 6.58, 5.16], "Al20": [0.92, 8.93, 2.6], "O21": [3.4, 10.61, 5.44], "O22": [5.0, 8.1, 7.64], "O23": [8.96, 2.8, 2.08], "O24": [4.42, 8.3, 1.84], "O25": [9.03, 2.48, 4.87], "O26": [7.28, 6.44, 2.33], "O27": [1.85, 5.67, 0.85], "O28": [8.64, 0.37, 6.73], "O29": [8.76, 5.89, 5.44], "O30": [1.59, 9.46, 4.12], "O31": [7.3, 7.07, 8.02], "O32": [1.84, 4.18, 7.26], "O33": [-0.1, 4.56, 2.58], "O34": [3.35, 9.39, 9.82], "O35": [4.6, 3.74, 5.22], "O36": [5.9, 10.43, 0.28], "O37": [7.5, 9.87, 8.48], "O38": [0.56, 0.66, 5.73], "O39": [7.86, 1.96, 8.69], "O40": [0.34, 3.85, 5.24], "O41": [8.67, 10.65, 4.12], "O42": [4.57, 6.05, 3.49], "O43": [3.37, 0.95, -0.08], "O44": [6.15, 1.55, 5.48], "O45": [7.76, 4.23, 10.83], "O46": [3.23, 2.04, 6.56], "O47": [9.56, 6.17, 0.76], "O48": [4.72, 6.81, 10.28], "O49": [3.39, 5.73, 6.22], "O50": [5.83, 9.82, 3.61], "O51": [10.38, 10.58, 8.75], "O52": [10.85, 1.46, 3.15], "O53": [6.22, 6.38, 5.51], "O54": [2.86, 2.98, 1.46], "O55": [1.32, 1.43, 8.67], "O56": [3.83, 11.28, 2.9], "O57": [-0.14, 3.57, 10.28], "O58": [8.04, 7.96, 3.96], "O59": [2.02, 7.59, 2.29], "O60": [8.65, 0.41, 0.11], "O61": [5.28, 2.63, 3.27], "O62": [5.44, 5.22, 8.05], "O63": [10.5, 7.3, 3.24], "O64": [6.11, 9.84, 6.15], "O65": [4.06, 8.25, 5.14], "O66": [10.73, 9.19, 6.3], "O67": [0.7, 6.62, 6.08], "O68": [2.1, 5.26, 3.86], "O69": [5.67, 2.58, 10.62], "O70": [5.45, 2.52, 7.94], "O71": [8.13, 8.13, -0.07], "O72": [1.08, 8.46, 9.91], "O73": [8.28, 4.87, 8.16], "O74": [7.13, 3.94, 6.31], "O75": [0.46, 0.96, 0.63], "O76": [10.11, 9.51, 1.95], "O77": [4.85, 10.79, 8.02], "O78": [7.09, 1.13, 2.26], "O79": [2.7, 6.63, 8.82], "O80": [5.02, 4.55, 1.55], "O81": [10.09, 2.78, 7.62], "O82": [0.17, 5.92, 8.7], "O83": [8.25, 8.75, 6.21], "O84": [7.69, 9.65, 1.75], "O85": [3.33, 3.76, 9.31], "O86": [1.99, 10.05, 1.59], "O87": [2.6, 2.41, 3.89], "O88": [2.4, 9.23, 7.21], "O89": [7.17, 4.32, 3.7], "O90": [9.74, 8.08, 8.17], "Zr91": [3.94, 3.85, 7.23], "Zr92": [2.01, 1.23, 2.18], "Zr93": [6.78, 3.53, 9.09], "Zr94": [1.47, 4.69, 9.6], "Zr95": [6.59, 0.8, 7.35], "Zr96": [9.14, 0.49, 2.08], "Zr97": [9.2, 3.98, 6.33], "Zr98": [3.71, 4.08, 3.12], "Zr99": [3.67, 9.29, 3.45], "Zr100": [9.92, 1.6, 9.38], "Zr101": [9.8, 7.68, 5.22], "Zr102": [2.82, 7.72, 0.36], "Zr103": [8.96, 6.59, 9.25], "Zr104": [1.26, 2.2, 6.86], "Zr105": [5.43, 6.49, 1.69], "Zr106": [4.16, 1.43, 4.74], "Zr107": [1.51, 10.52, 9.91], "Zr108": [8.81, 7.86, 1.89], "Zr109": [6.8, 3.1, 1.9], "Zr110": [1.06, 7.73, 7.9], "Cu111": [6.19, 8.73, 9.82]}}, "gap_in_hse06_ev": 5.54, "gap_in_r2scan_ev": 4.32, "levels": [{"charges": "+3/+2", "above_valence_edge_in_hse06_ev": 1.02, "below_conduction_edge_in_hse06_ev": 4.52, "above_valence_edge_in_r2scan_ev": 0.1, "notes_on_hse06": ["Here a carrier lies mainly on the film's atoms beyond the defect's first neighbours at charge +3, in a trap that the film has anyway or that the defect made."]}, {"charges": "+2/+1", "above_valence_edge_in_hse06_ev": 1.25, "below_conduction_edge_in_hse06_ev": 4.29, "above_valence_edge_in_r2scan_ev": 0.46}, {"charges": "+1/0", "above_valence_edge_in_hse06_ev": 4.65, "below_conduction_edge_in_hse06_ev": 0.89, "above_valence_edge_in_r2scan_ev": 3.75}, {"charges": "0/−1", "above_valence_edge_in_hse06_ev": 4.11, "below_conduction_edge_in_hse06_ev": 1.43, "above_valence_edge_in_r2scan_ev": 3.22}, {"charges": "+1/−1", "above_valence_edge_in_hse06_ev": 4.38, "below_conduction_edge_in_hse06_ev": 1.16, "above_valence_edge_in_r2scan_ev": 3.48}], "vertical_levels": [{"from_charge": "+2", "to_charge": "+1", "above_valence_edge_in_hse06_ev": 2.96, "below_conduction_edge_in_hse06_ev": 2.58}, {"from_charge": "+1", "to_charge": "+2", "above_valence_edge_in_hse06_ev": -0.13, "below_conduction_edge_in_hse06_ev": 5.67, "notes_on_hse06": ["Here it lies within the valence band."]}, {"from_charge": "0", "to_charge": "+1", "above_valence_edge_in_hse06_ev": 3.16, "below_conduction_edge_in_hse06_ev": 2.38}, {"from_charge": "0", "to_charge": "−1", "above_valence_edge_in_hse06_ev": 5.39, "below_conduction_edge_in_hse06_ev": 0.16}, {"from_charge": "−1", "to_charge": "0", "above_valence_edge_in_hse06_ev": 2.9, "below_conduction_edge_in_hse06_ev": 2.64}], "u_by_charge_in_hse06_ev": {"+1": 3.4, "0": -0.55}, "states_in_hse06": [{"charge": "+3", "unpaired_electrons": 0, "carriers": "some trapped elsewhere in the film", "lowest_of_the_charges_tried_at_fermi_levels": "below 1.02 eV", "formation_energy_in_r2scan_ev": -1.17, "correction_included_in_hse06_ev": 1.33, "bonds_of_the_added_Cu": "O at 1.85, O at 1.87, O at 2.27 Å", "new_bonds_between_anions": ["O51–O55 at 1.46 Å"], "trapped_pairs": [{"what": "two holes, in a new bond", "mainly_on": [{"atom": "O51", "from_the_added_atom_angstrom": 5.6, "bonds": "O at 1.46, Al at 2.17, Zr at 2.18, Zr at 2.21 Å"}, {"atom": "O55", "from_the_added_atom_angstrom": 6.9, "bonds": "O at 1.46, Zr at 2.18, Zr at 2.23, Zr at 2.69 Å"}]}], "other_minima": [{"uncorrected_energy_over_this_in_hse06_ev": 0.03, "unpaired_electrons": 2}, {"uncorrected_energy_over_this_in_hse06_ev": 0.16, "unpaired_electrons": 2}], "unpaired_electrons_tried_in_either_method": [0, 2], "starts": {"HSE06": 4, "r²SCAN": 21}, "largest_force_ev_per_angstrom": 0.04, "relaxed_positions_of_atoms_that_moved_over_0.15_angstrom": {"Al4": [-0.66, 3.15, 3.54], "Al8": [9.27, 9.71, 7.38], "Al9": [1.45, 5.2, 5.5], "Al12": [4.36, 6.59, 8.33], "Al19": [4.62, 6.6, 5.29], "O32": [2.0, 4.23, 6.89], "O39": [8.0, 2.06, 8.62], "O40": [0.23, 3.88, 5.13], "O42": [4.6, 5.96, 3.64], "O49": [3.84, 5.9, 6.68], "O51": [10.68, 10.76, 8.65], "O53": [6.36, 6.42, 5.57], "O54": [2.88, 2.88, 1.61], "O55": [1.05, 0.78, 8.43], "O56": [3.72, 11.33, 3.03], "O59": [1.92, 7.56, 2.17], "O60": [8.79, 0.42, 0.03], "O62": [5.57, 5.11, 8.23], "O75": [0.56, 1.09, 0.61], "O81": [10.42, 2.8, 7.53], "O85": [3.16, 3.67, 9.3], "O87": [2.46, 2.41, 4.17], "O90": [9.8, 8.25, 8.32], "Zr92": [1.91, 1.26, 2.34], "Zr100": [9.97, 1.76, 9.38], "Zr104": [1.33, 2.33, 6.24], "Zr107": [1.64, 10.48, 10.12], "Cu111": [6.35, 7.55, 10.02]}}, {"charge": "+2", "unpaired_electrons": 1, "carriers": "on or beside the defect", "lowest_of_the_charges_tried_at_fermi_levels": "above 1.02 eV and below 1.25 eV", "formation_energy_in_r2scan_ev": -1.07, "correction_included_in_hse06_ev": 0.85, "bonds_of_the_added_Cu": "O at 1.85, O at 1.92, O at 2.10, O at 2.21 Å", "atoms_with_most_spin": [{"atom": "Cu111", "spin": 0.71}], "other_minima": [{"uncorrected_energy_over_this_in_hse06_ev": 0.08, "unpaired_electrons": 1}], "unpaired_electrons_tried_in_either_method": [1], "starts": {"HSE06": 3, "r²SCAN": 16}, "largest_force_ev_per_angstrom": 0.007, "relaxed_positions_of_atoms_that_moved_over_0.15_angstrom": {"Al5": [4.45, 10.89, 9.68], "Al9": [1.42, 5.09, 5.57], "Al11": [7.72, 9.93, 10.27], "Al12": [4.36, 6.6, 8.34], "Al15": [3.89, 2.78, 0.16], "O22": [5.06, 8.17, 7.83], "O32": [1.94, 4.19, 7.05], "O49": [3.79, 5.93, 6.69], "O62": [5.56, 5.13, 8.21], "O71": [7.94, 8.11, -0.07], "O80": [4.85, 4.48, 1.51], "Zr105": [5.36, 6.35, 1.74], "Cu111": [5.41, 8.54, 10.31]}}, {"charge": "+1", "unpaired_electrons": 0, "carriers": "on or beside the defect", "lowest_of_the_charges_tried_at_fermi_levels": "above 1.25 eV and below 4.38 eV", "formation_energy_in_r2scan_ev": -0.61, "correction_included_in_hse06_ev": 0.31, "bonds_of_the_added_Cu": "O at 1.85, O at 1.89, O at 2.21 Å", "unpaired_electrons_tried_in_either_method": [0, 2], "starts": {"HSE06": 2, "r²SCAN": 16}, "largest_force_ev_per_angstrom": 0.017, "relaxed_positions_of_atoms_that_moved_over_0.15_angstrom": {"Al9": [1.4, 5.1, 5.51], "Al12": [4.35, 6.61, 8.35], "Al20": [0.96, 9.08, 2.53], "O24": [4.2, 8.18, 1.91], "O32": [1.94, 4.18, 6.96], "O40": [0.16, 3.85, 5.15], "O49": [3.77, 5.92, 6.69], "O59": [1.66, 7.58, 2.06], "O62": [5.56, 5.14, 8.21], "O63": [10.31, 7.11, 3.33], "Cu111": [6.4, 7.54, 10.01]}}, {"charge": "0", "unpaired_electrons": 1, "carriers": "on or beside the defect", "formation_energy_in_r2scan_ev": 3.14, "bonds_of_the_added_Cu": "O at 2.01, O at 2.06, O at 2.18, Zr at 2.61 Å", "atoms_with_most_spin": [{"atom": "Cu111", "spin": 0.32}, {"atom": "Zr105", "spin": 0.2, "from_the_added_atom_angstrom": 2.6, "bonds": "O at 1.97, O at 2.01, O at 2.07, O at 2.12, O at 2.14, Cu at 2.61 Å"}, {"atom": "O71", "spin": 0.11, "from_the_added_atom_angstrom": 2.2, "bonds": "Al at 1.82, Zr at 2.11, Zr at 2.14, Cu at 2.18 Å"}], "unpaired_electrons_tried_in_either_method": [1], "starts": {"HSE06": 3, "r²SCAN": 14}, "largest_force_ev_per_angstrom": 0.021, "relaxed_positions_of_atoms_that_moved_over_0.15_angstrom": {"Al9": [1.42, 5.11, 5.5], "Al12": [4.34, 6.62, 8.35], "Al20": [0.95, 9.07, 2.53], "O24": [4.23, 8.19, 1.9], "O32": [1.95, 4.19, 6.95], "O40": [0.18, 3.86, 5.16], "O49": [3.78, 5.93, 6.68], "O59": [1.69, 7.58, 2.08], "O62": [5.56, 5.15, 8.22], "O63": [10.31, 7.1, 3.32], "O71": [8.5, 8.31, -0.14], "O76": [10.05, 9.51, 2.09], "O90": [9.79, 8.02, 8.03], "Cu111": [6.54, 7.37, 9.97]}}, {"charge": "−1", "unpaired_electrons": 0, "carriers": "on or beside the defect", "lowest_of_the_charges_tried_at_fermi_levels": "above 4.38 eV", "formation_energy_in_r2scan_ev": 6.36, "correction_included_in_hse06_ev": -0.08, "bonds_of_the_added_Cu": "O at 2.04, O at 2.10, Zr at 2.52, Zr at 2.61, Al at 2.95 Å", "unpaired_electrons_tried_in_either_method": [0], "starts": {"HSE06": 2, "r²SCAN": 13}, "largest_force_ev_per_angstrom": 0.024, "relaxed_positions_of_atoms_that_moved_over_0.15_angstrom": {"Al9": [1.41, 5.11, 5.47], "Al11": [7.75, 9.88, 10.29], "Al12": [4.34, 6.63, 8.37], "Al16": [0.91, 5.96, 2.52], "Al20": [0.94, 9.08, 2.52], "O24": [4.2, 8.18, 1.91], "O26": [7.26, 6.35, 2.51], "O32": [1.96, 4.2, 6.92], "O40": [0.16, 3.87, 5.16], "O45": [7.8, 4.07, 10.87], "O48": [4.55, 6.77, 10.22], "O49": [3.79, 5.94, 6.69], "O59": [1.63, 7.58, 2.05], "O62": [5.56, 5.16, 8.23], "O63": [10.27, 7.04, 3.33], "O66": [10.68, 9.27, 6.11], "O71": [8.93, 8.47, -0.14], "O76": [10.03, 9.52, 2.19], "O90": [9.81, 8.01, 7.92], "Zr103": [9.07, 6.7, 9.3], "Zr108": [8.7, 7.75, 1.85], "Cu111": [6.6, 7.18, 10.0]}}]}